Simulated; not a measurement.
{"step": "Ru(PF3)5* → Ru(PF3)4* + PF3*", "covered_by": "I*, 4 in the cell, or 2.5 a nm²", "face": "Ru(0001)", "about": "Part of a network of reactions for the thermal atomic layer deposition of Ru on itself. The slab was cut from the crystal at rev-vdW-DF2's lattice (a = 2.711, c = 4.276 Å), and is 6.4 Å thick, with its lowest 50% of atoms held. In rev-vdW-DF2's tests of this slab with Cl, CO and an adatom, a finer k-mesh than the energies' moved an energy of adsorption by up to 0.01 eV (0.5%), a wider cell (where the site was the same) by 0.01 eV (0.6%), and more held layers by 0.07 eV (3.3%), where the percentages are of those energies' mean size.", "method": "Plane-wave PAW DFT in our DFT code. rev-vdW-DF2 made the structures and vibrations, from starts that learned potentials proposed, and r²SCAN+rVV10, optB88-vdW and RPBE are single points on those structures. optB88-vdW is close kin to rev-vdW-DF2, so their agreement shows little. RPBE has no dispersion, so it binds large fragments too weakly, to the slab and to each other. A star marks what is adsorbed. Energies are electronic, with no zero-point energy unless they say so. PET-MAD ran with D3 dispersion. The slab is Ru100, with its lowest 50 atoms held, in a cell of 1.59 nm² by 30 Å, with a dipole correction. Its k-mesh is 2×2 shifted for structures and 3×3 shifted for energies, which are extrapolated from a Gaussian smearing of 0.2 eV. Each energy had a search for lower electronic states. rev-vdW-DF2's also tested for a magnet, and the other methods have spin only where it found one. In a bond or a structure the slab's atoms are marked (s) and the layer's (l), and z is from the slab's highest atom under the layer alone. Atoms count as bonded within 1.22 times the sum of their covalent radii plus 0.1 Å, and hollows of different stacking aren't told apart. Wavenumbers are with the slab held still, so by the reduced mass the stretch of a bond to one of its atoms is too low, by up to about half where that atom is much the lighter. The layer is held still too, so the stretch of a heavy atom's bond to one of its light atoms can be several times too low. The layer's copies are spectators, and whatever the equation names is added to them. Every structure has that same count, which stay whole on the slab but are arranged anew, and its energy is taken against the layer alone, as its own search arranged it, which needn't be the lowest way. What is added can squeeze the spectators into the rest of a small cell, which can cost more than on a wide face at this coverage. Only a metal atom that is added, bare or in a complex, may bond to spectators, and not if one of its ligands is their like. Any other bond to one counts as another species, and so as another step. Whether such a layer would form, or last at a process's temperature, isn't tested here. Each reactant and product is at its lowest found, in a cell of its own with the whole layer. But Ru(PF3)5* was sought by landing the free molecule, so a lower form may lie behind a barrier. A path may pass through such a form, and the values still count from the given one.", "the_layer_alone_in_rev-vdW-DF2": {"copies_by_their_bonds": {"I to 3 Ru": 4}}, "search": "The learned potential PET-MAD began 18 scans and 40 guesses with the bonds half made, tried tops in 64 further arrangements of the spectators, and refined the lowest. DFT tried 3 of its lowest paths, and a lower one may exist. Moves between sites, of the spectators too, are taken to be faster than the step.", "known_errors": ["Against 15 barriers of small molecules on Ru, Rh, Ir and NiAl, derived from measurements (three are those of functionals that match molecular beams, one of them RPBE), the mean absolute error was 0.41 eV (46% of the mean size) in rev-vdW-DF2, 0.50 (55%) in r²SCAN+rVV10, 0.35 (39%) in optB88-vdW and 0.16 (18%) in RPBE. On average rev-vdW-DF2 put the 7 from the gas 0.56 eV (77%) too low, the 5 splittings on the surface 0.29 eV (31%) too low and the 3 recombinations 0.28 eV (22%) too high. In rev-vdW-DF2, 29 differences between them of over 0.2 eV (0.87 on average) were 58% off, and 86% had the right sign. So rev-vdW-DF2 missed our pass mark (0.2 eV and 25%, with differences under 50% off and 85% right in sign). RPBE met it. Trends between faces are barely tested. No measured case had a halogen, a precursor or a large ligand, or was on Mo or a silicide.", "In all 26 whole reactions that were checked against tabulated enthalpies (of metal halides, carbonyls and RuO₄), all four methods put the way from the gaseous precursor to the film too far uphill, by a mean 1.6 to 1.9 eV a molecule (47% to 57% of the mean size). Their spread doesn't show this error, and how it's shared among the steps is unknown.", "That check is of clean faces. Among spectators only two values were checked, water's binding among O on Ru and CO's barrier to burning among O on Rh (with 0.44 of a layer, against the measured 0.5), and the mean absolute error was 0.18 eV (20% of the mean size) in rev-vdW-DF2, 0.33 (37%) in r²SCAN+rVV10, 0.18 (21%) in optB88-vdW and 0.27 (30%) in RPBE. These are too few for a pass.", "A lower arrangement may exist. A fragment that is no step's reactant has seldom had such a start.", "Of 161 random states and tops on covered faces, a search twice as long from another seed found one lower by over 0.1 eV for 29 (18%), by 1.12 eV at most, and only a higher one for 25. It found one for 1 of the 2 that had none.", "In 14 random cases with no spin in the narrower cells, VASP's r²SCAN+rVV10 gave the saddles' heights over their two ends within 0.008 eV of this program's on average (1.0% of their mean size), and 0.04 eV at worst."], "outcome": "The top is a saddle that was converged on DFT's forces, with a negative curvature along its mode. DFT relaxations from its two sides gave the structures before and after it. Those could stop at 0.05 eV/Å, so either may be a shelf and no true minimum. The saddle's mode hardly changes the reacting Ru–P distance, so it's mainly another motion, such as a turn, a slide or an approach to the slab.", "top_above_the_reactants_eV": {"covered": {"rev-vdW-DF2": 0.58, "r²SCAN+rVV10": 0.34, "optB88-vdW": 0.5, "RPBE": 1.72, "range": "1.38 eV, 176% of their mean size (0.24 eV without RPBE)"}, "clean": {"rev-vdW-DF2": 0.44, "r²SCAN+rVV10": 0.15, "optB88-vdW": 0.4, "RPBE": 1.64}}, "top_above_the_free_molecule_eV": {"covered": {"rev-vdW-DF2": -0.1, "r²SCAN+rVV10": -0.63, "optB88-vdW": -0.47, "RPBE": 2.17, "range": "2.80 eV, 332% of their mean size (0.53 eV without RPBE)", "signs": "differ, but only by RPBE's"}, "clean": {"rev-vdW-DF2": -0.07, "r²SCAN+rVV10": -0.64, "optB88-vdW": -0.34, "RPBE": 2.06}}, "top_above_the_products_eV": {"covered": {"rev-vdW-DF2": 3.49, "r²SCAN+rVV10": 3.84, "optB88-vdW": 3.25, "RPBE": 2.75, "range": "1.09 eV, 33% of their mean size (0.59 eV without RPBE)"}}, "reaction_energy_eV": {"covered": {"rev-vdW-DF2": -2.91, "r²SCAN+rVV10": -3.5, "optB88-vdW": -2.75, "RPBE": -1.03, "range": "2.47 eV, 97% of their mean size (0.75 eV without RPBE)", "signs": "agree"}}, "rise_of_the_top_from_the_clean_face_eV": {"rev-vdW-DF2": -0.03, "r²SCAN+rVV10": 0.01, "optB88-vdW": -0.13, "RPBE": 0.11, "range": "0.24 eV, of values near zero (0.14 eV without RPBE)", "signs": "differ, but only by RPBE's"}, "rates": {"about": "By transition-state theory, at kT/h over the highest in free energy of the top and the two sides, with no tunnelling, diffusion or count of equivalent paths. Where two fragments meet, a constant is per site, and is to be multiplied by both coverages. The adsorbate's atoms vibrate harmonically on a rigid slab, with imaginary modes and those under 50 cm⁻¹ raised to that, which understates the entropy of what is loosely bound. They leave out the layer's own vibrations and the entropy of its arrangements.", "°C": [200, 300, 400], "forward": {"rev-vdW-DF2_zero_point_change_to_the_top_eV": -0.02, "rev-vdW-DF2_prefactor_over_the_top_at_300_°C_per_s": "2.5e+11", "log10_rate_constant_per_s": {"rev-vdW-DF2": [5.5, 6.5, 7.2], "r²SCAN+rVV10": [8.0, 8.6, 9.0], "optB88-vdW": [6.3, 7.2, 7.8], "RPBE": [-6.7, -3.6, -1.3], "range": [14.7, 12.2, 10.3], "range_without_RPBE": [2.5, 2.1, 1.8]}}, "backward": {"rev-vdW-DF2_zero_point_change_to_the_top_eV": 0.04, "rev-vdW-DF2_prefactor_over_the_top_at_300_°C_per_s": "2.5e+12", "log10_rate_constant_per_s": {"rev-vdW-DF2": [-25.2, -18.6, -14.0], "r²SCAN+rVV10": [-28.9, -21.7, -16.6], "optB88-vdW": [-22.6, -16.5, -12.2], "RPBE": [-17.3, -12.1, -8.5], "range": [11.6, 9.6, 8.1], "range_without_RPBE": [6.3, 5.2, 4.4]}}, "from_the_gas": {"about": "Of an ideal gas that is trapped at every collision, and then either leaves or takes this step, on 15 sites a nm². It assumes a free way to where the path begins, which may be a ready hole in the layer, so the real chance may be orders of magnitude lower.", "collisions_per_site_and_s_at_10_Pa": [3500.0, 3200.0, 2900.0], "log10_chance_per_collision_if_the_way_in_is_free": {"rev-vdW-DF2": [-5.7, -5.7, -5.7], "r²SCAN+rVV10": [-0.3, -1.1, -1.8], "optB88-vdW": [-1.8, -2.5, -2.9], "RPBE": [-29.9, -25.7, -22.7], "range": [29.6, 24.6, 20.9], "range_without_RPBE": [5.4, 4.6, 3.9]}}}, "in_rev-vdW-DF2": {"apart": {"Ru(PF3)5*": "it lies clear of the slab", "Ru(PF3)4*": "Ru to 3 Ru; P to 1 Ru; F to 1 Ru", "PF3*": "P to 1 Ru"}, "along_the_path": {"before": {"eV_against_the_top_on_the_structures_mesh": -0.48, "parting_Ru1–P3_Å": 2.24, "bonded": "it lies clear of the slab"}, "top": {"eV_against_the_top_on_the_structures_mesh": 0.0, "parting_Ru1–P3_Å": 2.35, "bonded": "no bond to the slab"}, "after": {"eV_against_the_top_on_the_structures_mesh": -3.04, "parting_Ru1–P3_Å": 4.63, "bonded": "Ru to 3 Ru; P to 2 Ru; F to 1 Ru (×2); P to 3 Ru"}}, "at_the_top": {"bonds_to_the_slab_Å": "none, and the nearest contact is 2.58 Å", "own_bonds_Å": {"Ru1–P3": 2.35, "F2–P3": 1.61, "P3–F4": 1.6, "P3–F5": 1.58, "Ru1–P7": 2.3, "F6–P7": 1.58, "P7–F8": 1.58, "P7–F9": 1.58, "Ru1–P11": 2.25, "F10–P11": 1.57, "P11–F12": 1.58, "P11–F13": 1.57, "Ru1–P15": 2.28, "F14–P15": 1.58, "P15–F16": 1.57, "P15–F17": 1.57, "Ru1–P19": 2.28, "F18–P19": 1.58, "P19–F20": 1.57, "P19–F21": 1.57}, "bader_charge_e": -0.19, "bader_charges_e": {"Ru1": 0.03, "F2": -0.79, "P3": 2.23, "F4": -0.82, "F5": -0.81, "F6": -0.79, "P7": 2.34, "F8": -0.81, "F9": -0.81, "F10": -0.78, "P11": 2.44, "F12": -0.79, "F13": -0.79, "F14": -0.79, "P15": 2.39, "F16": -0.8, "F17": -0.81, "F18": -0.79, "P19": 2.38, "F20": -0.8, "F21": -0.82}, "work_function_eV": {"the_layer_alone": 4.54, "with_it": 4.46}, "wavenumbers_cm-1": "55i 16 22 25 28 34 40 43 48 55 66 70 85 99 103 110 118 123 143 155 161 165 185 192 194 196 199 202 206 214 266 287 289 292 312 323 353 356 361 370 382 390 404 470 472 476 480 502 705 723 784 792 795 798 799 813 833 838 844 851 860 863 868", "to_the_nearest_spectators_Å": ["F4–I(l) 3.38", "F21–I(l) 3.44", "F16–I(l) 3.64"], "structure_Å": "Ru1 0.00 0.00 3.73; F2 0.26 3.00 4.63; P3 0.40 2.26 3.21; F4 -0.59 3.33 2.54; F5 1.83 2.88 2.94; F6 -0.45 -2.89 5.10; P7 -0.45 -2.25 3.65; F8 -1.87 -2.80 3.23; F9 0.48 -3.34 3.00; F10 0.12 -0.83 6.94; P11 0.14 0.38 5.94; F12 1.41 1.11 6.51; F13 -0.95 1.27 6.65; F14 -2.92 0.00 5.16; P15 -2.26 0.35 3.77; F16 -2.81 1.81 3.62; F17 -3.30 -0.44 2.90; F18 2.84 -0.84 5.09; P19 2.23 -0.50 3.67; F20 3.32 0.53 3.23; F21 2.74 -1.81 2.97; I(l) -3.40 5.18 2.22; I(l) 6.09 -1.96 2.22; I(l) -6.18 2.01 2.23"}}, "notes": ["Some of the clean face's values are from a cell of another width.", "On the clean face, the saddle's mode hardly changes the reacting Ru–P distance, so it's mainly another motion, such as a turn, a slide or an approach to the slab.", "Past the top further bonds part, to give Ru(PF3)3* + PF3* + PF2* + F*, so the path doesn't end at the equation's products.", "In RPBE the reactant lies above the free molecule at this structure, so barriers and rates from that state mean little there."], "doubts": ["Some of these results are doubtful; see the notes after them."], "notes_on_the_results": {"doubts": ["In rev-vdW-DF2 4 of 5 starts of Ru(PF3)4* didn't stay as they were. The lowest of those became Ru(PF3)3* + PF3*, 1.22 eV below the given state, which may be short-lived."]}, "run_times": ["a search for a fragment's layers with the learned potential PET-MAD (116 atoms): 1,443 s on 16 vCPUs (AMD EPYC).", "anneals by molecular dynamics, and relaxations with a learned potential, and not DFT (104 atoms): 65 s on one shared H100.", "relaxations with a learned potential, and not DFT (104 atoms): 1 s on one shared H100.", "rev-vdW-DF2 relaxation of a slab in our DFT code, 5 runs (104 atoms): 79 to 128 s each on 16 vCPUs (AMD EPYC).", "rev-vdW-DF2 single point on a slab in our DFT code, with a search for lower electronic states, 3 runs (104 atoms): 121 to 1,065 s each on 16 vCPUs (AMD EPYC, Intel Xeon).", "a search for a fragment's poses with the learned potential PET-MAD (121 atoms): 1,424 s on 16 vCPUs (AMD EPYC).", "a search for a step's saddles with the learned potential PET-MAD, 2 runs (121 to 125 atoms): 2,306 to 3,344 s each on 16 vCPUs (AMD EPYC, Intel Xeon).", "a search for a fragment's poses among spectators with the learned potential PET-MAD (125 atoms): 446 s on 16 vCPUs (AMD EPYC).", "rev-vdW-DF2 search for a saddle and its ends in our DFT code, with the learned potential PET-MAD choosing the steps (125 atoms): 7,508 s on 16 vCPUs (AMD EPYC).", "r²SCAN+rVV10 single point on a slab in our DFT code, with a search for lower electronic states, 2 runs (104 to 125 atoms): 561 to 1,487 s each on 16 vCPUs (AMD EPYC, Intel Xeon).", "optB88-vdW single point on a slab in our DFT code, with a search for lower electronic states, 2 runs (104 to 125 atoms): 193 to 329 s each on 16 vCPUs (AMD EPYC, Intel Xeon).", "RPBE single point on a slab in our DFT code, with a search for lower electronic states, 2 runs (104 to 125 atoms): 98 to 276 s each on 16 vCPUs (AMD EPYC, Intel Xeon).", "a run of our DFT code that needed more memory (125 atoms): 277 s on 16 vCPUs (AMD EPYC).", "rev-vdW-DF2 single point on a slab in our DFT code, with a search for lower electronic states (125 atoms): 1,628 s on 32 vCPUs (Intel Xeon).", "rev-vdW-DF2 force constants of an adsorbate by finite differences in our DFT code, 4 runs (125 atoms): 1,541 to 4,258 s each on 16 vCPUs (AMD EPYC, Intel Xeon)."]}